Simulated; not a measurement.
{"film": "amorphous In–Zn oxide (In:Zn = 1:5)", "defect": "an oxygen vacancy", "method": "Plane-wave PAW DFT in VASP 6.6.1, with the potentials In_d, Ga_d_GW, Zn, O and H, at 450 eV, in a periodic amorphous cell of about 72 metal atoms, made self-consistent at the one k-point (¼, ¼, ¼). Each run begins with a rough one in PBEsol, which in a charged cell gives a BRMIX warning, as it starts from neutral atoms. Every run is a single point at a structure that r²SCAN relaxed in our DFT code, in a cell that a learned potential had quenched. A defect's structure is a minimum from a search about one site. It needn't be the lowest there, nor its charge the stable one. The cell has one defect for about 100 O, and a uniform background cancels any charge. Its O are matched to the perfect film's by the least movement, which also names any vacant site, and a distance from the defect is from the nearest of that site and its H. The O K edge is the absorption of X-rays by one O's 1s electron, in the dipole approximation, as the mean of three polarisations. The cell is made self-consistent, without spin, with a whole 1s electron or half of one taken from that O and from the cell, in the meta-GGA r²SCAN or LAK. With that density held, the empty levels are found at four special k-points. A line's energy is its level, plus the cost in total energy of the whole hole in the same functional, plus one constant for each method, which puts crystalline ZnO's highest peak at 537.6 eV, the median of seven published spectra, which span 1.1 eV. Lines are Gaussians, 1 eV wide at half height, and there are no vibrations or excitations of a second electron. Everything is for 528 to 548 eV. The edge is where the cross-section first reaches 0.25 Mb, the mean energy is weighted by it, and a peak is a maximum that stands out by 3% of the highest. An initial-state shift is the depth of r²SCAN's 1s level with no hole, less the mean in the perfect cell. For that, the levels of the half of the atoms that lie furthest from the defect are aligned with the perfect cell's. The O is the hydroxyl's, or at a vacancy the one within 4 Å whose level the vacancy changes most, up or down. It's compared with the O at the same site of the perfect film. A film's spectrum would be the mean over all its O. In, Ga and Zn count as bonded to O within 2.65, 2.35 and 2.5 Å, and to H within 2.45, 2.2 and 2.25, and H to O within 1.3.", "film's_making": "The film is modelled by 6 cubic, periodic and stoichiometric cells of 150 atoms, with no surface and no hydrogen of their own. A learned potential cooled each from a melt, at 30 K/ps from 1,900 to 700 K, at no pressure. Most compositions were cooled more slowly, but those like this one then tend to crystallise. 2 more of this film's cells were dropped for beginning to crystallise. r²SCAN relaxed the cells to zero pressure, though a cube keeps a shear stress of about 1 GPa, and aged them: it put a vacancy (neutral, and +2) or a proton at each O, or a hydride beside each metal atom, relaxed, undid that and relaxed again, and kept any form that was over 0.04 eV lower with no O–O or metal–metal bond. A wider search can still find lower ones. A sputtered or ALD film isn't made so, and its structure may differ.", "known_errors": "At three sites in r²SCAN with a whole hole, a 3×3×3 mesh in place of the four k-points changed the cross-section by 1% on average, and moved the edge and peaks by at most 0.1 eV, though a faint peak can come or go. No larger cell was tried, and no second code has repeated a spectrum.", "lab_check": "Six measured peaks of crystalline β-Ga₂O₃, In₂O₃ and Mg(OH)₂ were compared with our nearest ones. On the scale that we had fixed beforehand, from the highest peaks of ZnO and MgO, r²SCAN's with a whole hole were 1.0 eV off on average, or 30% of the peaks' spacing, which misses our bar of 15%. That matched different peaks of MgO, so after seeing the spectra we set the scale here on ZnO alone. On it the miss is 0.5 eV (15%) with a whole hole in either functional, which is no fresh test. Half a hole does as well on the oxides, but gives no separate first peak in the hydroxide. The heights weren't checked, and we found no measured spectrum of a film like these or of a defect.", "series": "O K edges: oxygen vacancies in amorphous In–Zn oxide (In:Zn = 1:5)", "cell": {"name": "cell 1, site 129", "atoms_with_no_defect": "In12 Zn60 O78", "side_Å": 12.31, "film's_density_g/cm³": 5.92}, "charge": "0", "metals_about_the_vacant_site_in_the_perfect_film": "Zn4", "atoms_within_4_Å_of_the_defect_or_described_below,_by_their_numbers_in_this_cell,_xyz_in_Å": "the vacant site: 0.00 0.00 0.00; Zn 56: 0.68 -0.84 -0.82; Zn 67: -1.05 -0.88 0.94; Zn 20: -1.69 0.55 -1.14; Zn 46: 1.63 1.05 1.56; O 117: -1.82 0.98 1.77; O 93: 1.63 -2.46 -0.25; O 73: 1.41 -0.41 -2.59; O 146: 2.54 1.56 -0.10; O 81: 1.96 -0.64 2.46; O 79: -1.02 1.80 -2.53; O 91: -0.48 -2.21 2.44; O 103: -2.31 -2.39 0.50; Zn 30: -2.27 2.66 0.63; O 124: -2.81 -0.78 -2.06; Zn 51: 1.96 -2.53 1.69; Zn 17: 0.11 0.64 -3.65; O 75: -3.35 1.53 -0.58; O 87: 0.91 2.32 2.78; Zn 43: 2.35 2.35 -1.90; Zn 39: -0.92 1.83 3.29; Zn 21: 0.47 -1.16 3.72", "O": "atom 117", "is": "the most changed O within 4 Å", "neighbours_(and_how_many_O_each_metal_has)": "Zn at 1.96 Å (4 O), Zn at 1.97 Å (4 O), Zn at 2.08 Å (4 O), Zn at 2.18 Å (3 O)", "from_the_defect_Å": 2.72, "in_the_perfect_film": "Zn at 1.89 Å (4 O), Zn at 1.91 Å (4 O), Zn at 1.93 Å (4 O)", "moved_from_there_Å": 0.36, "initial-state_shift_in_r²SCAN_eV": 0.22, "of_which_the_change_from_the_perfect_film_eV": 0.96, "absorption_in_the_perfect_film": {"cross-section_in_Mb_at_every_0.5_eV_from_528_eV": {"r²SCAN, whole hole": "0.00 0.00 0.00 0.00 0.02 0.06 0.13 0.22 0.37 0.56 0.78 0.92 0.98 0.95 0.80 0.72 0.73 0.73 0.69 0.67 0.65 0.56 0.46 0.39 0.37 0.40 0.47 0.54 0.58 0.55 0.49 0.43 0.40 0.41 0.41 0.39 0.37 0.35 0.35 0.38 0.38", "r²SCAN, half a hole": "0.00 0.00 0.01 0.03 0.07 0.11 0.17 0.26 0.38 0.54 0.67 0.82 1.02 1.06 0.95 0.88 0.85 0.87 0.88 0.84 0.78 0.69 0.56 0.49 0.49 0.54 0.60 0.67 0.69 0.64 0.56 0.49 0.49 0.49 0.46 0.44 0.41 0.41 0.43 0.43 0.43", "LAK, whole hole": "0.00 0.00 0.00 0.01 0.03 0.08 0.14 0.25 0.41 0.61 0.81 0.92 0.96 0.90 0.74 0.66 0.69 0.69 0.65 0.65 0.63 0.53 0.44 0.38 0.36 0.39 0.46 0.53 0.56 0.53 0.47 0.41 0.39 0.40 0.40 0.38 0.36 0.34 0.35 0.37 0.37"}, "peaks_in_eV_(and_Mb)": {"r²SCAN, whole hole": "534.1 (0.98), 542.0 (0.58)", "r²SCAN, half a hole": "534.3 (1.07), 541.8 (0.69)", "LAK, whole hole": "534.0 (0.96), 536.2 (0.70), 542.0 (0.56)"}, "edge_eV": {"r²SCAN, whole hole": 531.62, "r²SCAN, half a hole": 531.45, "LAK, whole hole": 531.51}, "mean_energy_eV": {"r²SCAN, whole hole": 538.56, "r²SCAN, half a hole": 538.7, "LAK, whole hole": 538.48}}, "absorption_with_the_defect": {"cross-section_in_Mb_at_every_0.5_eV_from_528_eV": {"r²SCAN, whole hole": "0.00 0.00 0.00 0.00 0.01 0.04 0.12 0.22 0.32 0.55 0.91 1.14 1.21 1.13 0.95 0.81 0.74 0.71 0.63 0.56 0.54 0.55 0.49 0.40 0.35 0.32 0.33 0.38 0.47 0.52 0.50 0.45 0.43 0.42 0.42 0.40 0.35 0.33 0.35 0.37 0.39", "r²SCAN, half a hole": "0.00 0.00 0.00 0.01 0.05 0.11 0.19 0.26 0.37 0.58 0.83 1.06 1.24 1.32 1.19 1.03 0.94 0.89 0.83 0.75 0.73 0.70 0.60 0.48 0.42 0.40 0.43 0.51 0.60 0.61 0.56 0.53 0.50 0.49 0.47 0.42 0.39 0.39 0.41 0.43 0.44", "LAK, whole hole": "0.00 0.00 0.00 0.00 0.01 0.05 0.14 0.24 0.35 0.62 0.96 1.15 1.17 1.05 0.88 0.76 0.70 0.67 0.60 0.54 0.52 0.52 0.46 0.39 0.34 0.31 0.32 0.37 0.45 0.50 0.48 0.44 0.42 0.41 0.41 0.39 0.35 0.33 0.34 0.36 0.38"}, "peaks_in_eV_(and_Mb)": {"r²SCAN, whole hole": "533.9 (1.21), 542.6 (0.52)", "r²SCAN, half a hole": "534.4 (1.32), 542.3 (0.62)", "LAK, whole hole": "533.8 (1.18), 542.6 (0.50)"}, "edge_eV": {"r²SCAN, whole hole": 531.65, "r²SCAN, half a hole": 531.46, "LAK, whole hole": 531.55}, "mean_energy_eV": {"r²SCAN, whole hole": 538.3, "r²SCAN, half a hole": 538.36, "LAK, whole hole": 538.24}}, "change_from_the_perfect_film_eV": {"edge": {"r²SCAN, whole hole": 0.03, "r²SCAN, half a hole": 0.01, "LAK, whole hole": 0.04}, "mean energy": {"r²SCAN, whole hole": -0.25, "r²SCAN, half a hole": -0.33, "LAK, whole hole": -0.24}}, "run_times": ["r²SCAN ground state, with core levels and field gradients, in VASP, 2 runs (149 to 150 atoms): 250 to 479 s each on 16 vCPUs (AMD EPYC).", "r²SCAN single point with a core hole, and its absorption at that density, in VASP, 2 runs (149 to 150 atoms): 795 to 1,106 s each on 16 vCPUs (AMD EPYC, Intel Xeon).", "r²SCAN single point with half a core hole, and its absorption at that density, in VASP, 2 runs (149 to 150 atoms): 1,061 to 1,332 s each on 16 vCPUs (AMD EPYC).", "LAK single point with a core hole, and its absorption at that density, in VASP, 2 runs (149 to 150 atoms): 860 to 1,331 s each on 16 vCPUs (AMD EPYC).", "LAK ground state, with core levels and field gradients, in VASP, 2 runs (149 to 150 atoms): 378 to 497 s each on 16 vCPUs (AMD EPYC)."]}